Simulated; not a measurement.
{"subject": "A step of wet etching: the Si–Si bond of SiH₂(OH)–SiH₃, attacked in water by HF, with 3 further water molecules", "context": "The cluster is a free molecule that stands for one site of silicon, with no lattice to hold it. The etchant is met in dilute HF. Clusters and etchants are crossed systematically, so this needn't be a workable etch, and one step's rate isn't a film's etch rate.", "cluster_smiles": "O[SiH2:1][SiH3:2]", "etchant_smiles": "[FH:3]", "numbered_atoms": "1 is the centre, 2 leaves it, and 3 or an atom like it attacks. Protons on N, O, S and halogens are free to move, so the names are of the starting forms.", "total_charge": 0, "method": {"search": "A learned potential (OrbMol-v2), with a correction for the solvent that we fitted to DFT, searched at random for the complexes, intermediates and saddles, with protons passing directly or by way of the other molecules. It kept only paths on which the named etchant breaks the named bond, though a water may bind the centre too, and which leave the cluster's other bonds whole. So an attack by another of the molecules, on another bond or on a capping group may be faster. Most of that search ran on a quicker network that we taught to copy the potential, which then refined the lowest. All structures are closed shells, so no path by way of radicals, or of the solid's own electrons and holes, was searched.", "structures_and_vibrations": "B3LYP-D4 in PySCF, in a C-PCM continuum of water with SMD's radii (but at least 2 Å for metals), then converged the lowest candidates, followed each saddle downhill to both its ends by relaxations in short steps, and gave the vibrations, by differences of its forces. Its basis is def2-SVP on H to F, and def2-TZVP on heavier atoms without the main groups' f functions, with diffuse functions on N, chalcogens and halogens. Every structure, vibration and energy here is from DFT or beyond. ", "energies": "Final energies are single points by PySCF, in the def2-TZVPD basis with density fitting, in SMD's continuum of water at 25 °C, with SMD18's radii for Br and I and at least 2 Å for each metal. Elements past Kr have def2's scalar-relativistic core potentials, and there is no other relativity, no spin–orbit coupling and no counterpoise correction. The second continuum is C-PCM, with 1.2 times the van der Waals radii (1.32 Å for H, and at least 2.4 Å for metals) and no surface tensions. The values in a vacuum are on the same structures. There most ions with two or more negative charges don't bind their last electrons, which only the basis holds in. CCSD(T) is a composite estimate of its basis limit in a vacuum, with ωB97M-V's solvation energy added: Hartree–Fock in quadruple zeta, MP2's correlation extrapolated from triple and quadruple zeta (both by PySCF), and Psi4's DLPNO-CCSD(T) less its local MP2 in triple zeta, with its normal cut-offs, but for a tight one on pairs and looser ones on triples. The bases are jun-cc-pV(n+d)Z for H, B to F and Al to Cl, cc-pwCVnZ for the d block, and aug-cc-pwCVnZ less its highest diffuse shell for the heavier p block, with core potentials from Cu on. The d block's outer cores and the heavier p block's d shells are correlated, and other cores are frozen. On 14 small reactions of ours, the local approximation was 0.014 eV (0.6% of their mean size) from canonical CCSD(T) on average, and at most 0.04 eV (3%), and bound every complex a little too weakly.", "charges_and_bond_orders": "Charges, Wiberg's bond orders (both in intrinsic atomic orbitals) and frontier levels are ωB97M-V's in SMD. Atoms are numbered by their lines in that point's own structure, and angles are in degrees.", "free_energies": "A free energy adds to each method's energy the zero-point and thermal terms of a rigid rotor and harmonic oscillator, with Grimme's free-rotor entropy for soft modes, at 1 mol/L. Each state is the lowest arrangement that was found for it, with no symmetry number or entropy of conformers, so values are for one bond. Changes of conformer and of hydrogen bonds, the moves of protons away from an intermediate's centre or within the reactants' and products' complexes, and a metal's uptake of water are all taken to be fast.", "barriers_and_rates": "The barrier is the largest rise in free energy along the path, from the separate reactants, their complex, or any intermediate that is reached before that rise's top. B3LYP-D4, with estimated thermal terms, judges which minima off the path are so reached. But where such a minimum seemed deep enough to raise the barrier, and its way in lay within about 30 kJ/mol of that top, ωB97M-V at 25 °C settles it for all methods. Every method's barrier is along the path that is lowest by ωB97M-V, which needn't be its own lowest. Rates are Eyring's, with no tunnelling or recrossing. The continuum is that of pure water at 25 °C at every temperature, which is a rough stand-in for a hot or concentrated bath, and its own entropy is counted in the energy. Bringing molecules together costs a gas's entropy here, so a barrier from the separate reactants probably grows too fast with temperature, by roughly 15 kJ/mol in 100 K, and these rates give no reliable activation energy."}, "known_errors": "These calculations missed their check against measurements, in every method. On 31 measured rates of molecules in water, ωB97M-V's barriers are 13 kJ/mol (17%) off on average, which is over a hundredfold in rate. It orders 49 of 53 clearly different pairs of molecules' rates rightly, but its differences are about as far off as the measured ones are large. Against 19 etch rates of Si, Ge and their compounds, each taken as one site's barrier, it's 27 kJ/mol (30%) off, and orders only 16 of 21 clear pairs rightly, so it doesn't predict selectivities. Its 22 activation energies are 30 kJ/mol (51%) too low on average. No molecule tested an oxidation, fluoride's attack on Si, or any bond of Si or Ge but Si–O, and nothing tested HfO₂, ZrO₂, a low-k film or any III–V compound but AlN. For Si–Si and Si–H bonds, ωB97M-V's barriers are 4 kJ/mol (5%) off on average against five etch rates of silicon, in baths with no oxidant. In our own tests, three new searches in place of the one, with an earlier and less thorough way of following them up, moved 102 barriers by 4 kJ/mol (6%) on average, 13 of them by over 10, and by at most 26. Converging and vibrating the structures again in a triple-zeta basis on every atom moved 21 smaller cases' barriers by 1.2 kJ/mol (1.4%) on average, and by at most 4. The forces leave out the grid's response. Adding it, on a finer grid, moved 34 structures' free energies by 0.3 kJ/mol on average (0.4% of a typical barrier), and by at most 3.", "separate_reactants": {"about": "The zero of every level is the cluster alone at 1 mol/L, and the etchant together with its waters at 1 mol/L, each in the continuum.", "cluster": {"centre": "Si2", "centre's_charge": 0.87, "centre's_neighbours": [{"atoms": "Si2–Si3", "group": "SiH₃, which leaves", "length_ang": 2.346, "bond_order": 0.99, "charge": 0.37}, {"atoms": "Si2–O1", "group": "OH", "length_ang": 1.669, "bond_order": 0.75, "charge": -0.92, "hydrogen_bonds_accepted": 0, "angle_from_the_leaving_atom": 106}, {"atoms": "Si2–H5", "group": "H", "length_ang": 1.489, "bond_order": 0.91, "charge": -0.18, "angle_from_the_leaving_atom": 111}, {"atoms": "Si2–H6", "group": "H", "length_ang": 1.489, "bond_order": 0.9, "charge": -0.18, "angle_from_the_leaving_atom": 111}], "highest_filled_eV": -10.13, "lowest_empty_eV": 0.879}, "etchant_with_its_waters": {"molecules": "HF + 3 H₂O", "highest_filled_eV": -11.694}}, "mechanism": "associative: the centre takes a new group, and the bond breaks afterwards", "lowest_path_found": [{"point": "the reactants' complex", "molecules": "Si₂H₆O + HF + 3 H₂O", "free_energy_at_25_C_kJ_per_mol": {"ωB97M-V": 21.8, "PBE0-D3(BJ)": 15.6, "r²SCAN-D4": 16.1, "LC-ωPBE-D3(BJ)": 20.5, "CCSD(T)": 23.8, "ωB97M-V in C-PCM": 22.3}, "energy_without_thermal_terms_by_ωB97M-V_kJ_per_mol": -28.6, "centre": "Si2", "centre's_charge": 0.86, "centre's_neighbours": [{"atoms": "Si2–Si3", "group": "SiH₃, which leaves", "length_ang": 2.353, "bond_order": 0.96, "charge": 0.34}, {"atoms": "Si2–O1", "group": "OH", "length_ang": 1.665, "bond_order": 0.75, "charge": -0.9, "hydrogen_bonds_accepted": 1, "angle_from_the_leaving_atom": 111}, {"atoms": "Si2–H9", "group": "H", "length_ang": 1.489, "bond_order": 0.91, "charge": -0.17, "angle_from_the_leaving_atom": 110}, {"atoms": "Si2–H10", "group": "H", "length_ang": 1.484, "bond_order": 0.93, "charge": -0.15, "angle_from_the_leaving_atom": 111}]}, {"point": "saddle 1", "what": "Between the two ends of its descents, Si2–F4 forms, H17 moves from F4 to O6 and H19 moves from O6 to O7.", "unstable_mode_per_cm": "572i", "that_mode_mostly_changes": ["O6–H19", "O7–H19"], "free_energy_at_25_C_kJ_per_mol": {"ωB97M-V": 54.3, "PBE0-D3(BJ)": 53.9, "r²SCAN-D4": 46.6, "LC-ωPBE-D3(BJ)": 53.3, "CCSD(T)": 70.9, "ωB97M-V in C-PCM": 62.7}, "energy_without_thermal_terms_by_ωB97M-V_kJ_per_mol": 0.6, "note": "By ωB97M-V, with the thermal terms, it lies under a neighbouring minimum, and so is no barrier from that side.", "centre": "Si2", "centre's_charge": 0.89, "centre's_neighbours": [{"atoms": "Si2–Si3", "group": "SiH₃, which leaves", "length_ang": 2.356, "bond_order": 0.95, "charge": 0.3}, {"atoms": "Si2–O1", "group": "OH", "length_ang": 1.78, "bond_order": 0.55, "charge": -0.92, "hydrogen_bonds_accepted": 1, "angle_from_the_leaving_atom": 98}, {"atoms": "Si2–F4", "group": "F", "length_ang": 1.968, "bond_order": 0.29, "charge": -0.66, "hydrogen_bonds_accepted": 1, "angle_from_the_leaving_atom": 83}, {"atoms": "Si2–H9", "group": "H", "length_ang": 1.486, "bond_order": 0.91, "charge": -0.18, "angle_from_the_leaving_atom": 117}, {"atoms": "Si2–H10", "group": "H", "length_ang": 1.483, "bond_order": 0.9, "charge": -0.19, "angle_from_the_leaving_atom": 123}], "other_changing_bonds": [{"atoms": "F4–H17", "length_ang": 1.509, "bond_order": 0.16}, {"atoms": "O6–H19", "length_ang": 1.224, "bond_order": 0.41}, {"atoms": "O7–H19", "length_ang": 1.199, "bond_order": 0.43}], "other_imaginary_modes_counted_as_real_per_cm": ["12i"]}, {"point": "intermediate 1", "what": "an adduct", "molecules": "Si₂H₆OF⁻ + H₃O⁺ + 2 H₂O", "free_energy_at_25_C_kJ_per_mol": {"ωB97M-V": 56.3, "PBE0-D3(BJ)": 56.4, "r²SCAN-D4": 50.1, "LC-ωPBE-D3(BJ)": 56.4, "CCSD(T)": 71.9, "ωB97M-V in C-PCM": 66.5}, "energy_without_thermal_terms_by_ωB97M-V_kJ_per_mol": -3.3, "centre": "Si2", "centre's_charge": 0.91, "centre's_neighbours": [{"atoms": "Si2–Si3", "group": "SiH₃, which leaves", "length_ang": 2.361, "bond_order": 0.94, "charge": 0.3}, {"atoms": "Si2–O1", "group": "OH", "length_ang": 1.806, "bond_order": 0.52, "charge": -0.91, "hydrogen_bonds_accepted": 1, "angle_from_the_leaving_atom": 96}, {"atoms": "Si2–F4", "group": "F", "length_ang": 1.888, "bond_order": 0.34, "charge": -0.67, "hydrogen_bonds_accepted": 1, "angle_from_the_leaving_atom": 85}, {"atoms": "Si2–H9", "group": "H", "length_ang": 1.485, "bond_order": 0.9, "charge": -0.2, "angle_from_the_leaving_atom": 125}, {"atoms": "Si2–H10", "group": "H", "length_ang": 1.487, "bond_order": 0.9, "charge": -0.19, "angle_from_the_leaving_atom": 116}]}, {"point": "saddle 2", "what": "Between the two ends of its descents, Si2–Si3 breaks.", "unstable_mode_per_cm": "48i", "that_mode_mostly_changes": ["Si2–Si3"], "free_energy_at_25_C_kJ_per_mol": {"ωB97M-V": 82.5, "PBE0-D3(BJ)": 83.7, "r²SCAN-D4": 77.9, "LC-ωPBE-D3(BJ)": 99.1, "CCSD(T)": 94.9, "ωB97M-V in C-PCM": 92.2}, "energy_without_thermal_terms_by_ωB97M-V_kJ_per_mol": 35.0, "centre": "Si2", "centre's_charge": 1.43, "centre's_neighbours": [{"atoms": "Si2–Si3", "group": "SiH₃, which leaves", "length_ang": 3.503, "bond_order": 0.1, "charge": -0.28}, {"atoms": "Si2–O1", "group": "OH", "length_ang": 1.655, "bond_order": 0.72, "charge": -0.89, "hydrogen_bonds_accepted": 1, "angle_from_the_leaving_atom": 73}, {"atoms": "Si2–F4", "group": "F", "length_ang": 1.626, "bond_order": 0.61, "charge": -0.59, "hydrogen_bonds_accepted": 0, "angle_from_the_leaving_atom": 169}, {"atoms": "Si2–H9", "group": "H", "length_ang": 1.473, "bond_order": 0.87, "charge": -0.2, "angle_from_the_leaving_atom": 85}, {"atoms": "Si2–H10", "group": "H", "length_ang": 1.473, "bond_order": 0.87, "charge": -0.19, "angle_from_the_leaving_atom": 68}]}, {"point": "intermediate 2", "what": "an intermediate with the bond broken and a new group on the centre", "molecules": "SiH₃OF + SiH₃⁻ + H₃O⁺ + 2 H₂O", "free_energy_at_25_C_kJ_per_mol": {"ωB97M-V": 71.9, "PBE0-D3(BJ)": 72.2, "r²SCAN-D4": 63.8, "LC-ωPBE-D3(BJ)": 91.2, "CCSD(T)": 82.2, "ωB97M-V in C-PCM": 82.0}, "energy_without_thermal_terms_by_ωB97M-V_kJ_per_mol": 25.1, "centre": "Si2", "centre's_charge": 1.43, "centre's_neighbours": [{"atoms": "Si2–Si3", "group": "SiH₃, which leaves", "length_ang": 4.166, "bond_order": 0, "charge": -0.18}, {"atoms": "Si2–O1", "group": "OH", "length_ang": 1.625, "bond_order": 0.83, "charge": -0.92, "hydrogen_bonds_accepted": 1, "angle_from_the_leaving_atom": 43}, {"atoms": "Si2–F4", "group": "F", "length_ang": 1.641, "bond_order": 0.58, "charge": -0.58, "hydrogen_bonds_accepted": 1, "angle_from_the_leaving_atom": 95}, {"atoms": "Si2–H9", "group": "H", "length_ang": 1.473, "bond_order": 0.9, "charge": -0.18, "angle_from_the_leaving_atom": 151}, {"atoms": "Si2–H10", "group": "H", "length_ang": 1.475, "bond_order": 0.88, "charge": -0.2, "angle_from_the_leaving_atom": 79}]}, {"point": "saddle 3", "what": "Between the two ends of its descents, H8 moves from O1 to Si3, H14 moves from O5 to O7 and H20 moves from O7 to O1.", "unstable_mode_per_cm": "511i", "that_mode_mostly_changes": ["Si3–H8", "O1–H8"], "free_energy_at_25_C_kJ_per_mol": {"ωB97M-V": 71.3, "PBE0-D3(BJ)": 69.6, "r²SCAN-D4": 58.5, "LC-ωPBE-D3(BJ)": 88.5, "CCSD(T)": 82.5, "ωB97M-V in C-PCM": 81.5}, "energy_without_thermal_terms_by_ωB97M-V_kJ_per_mol": 29.4, "note": "By ωB97M-V, with the thermal terms, it lies under a neighbouring minimum, and so is no barrier from that side.", "centre": "Si2", "centre's_charge": 1.42, "centre's_neighbours": [{"atoms": "Si2–Si3", "group": "SiH₃, which leaves", "length_ang": 4.103, "bond_order": 0, "charge": -0.09}, {"atoms": "Si2–O1", "group": "OH", "length_ang": 1.617, "bond_order": 0.86, "charge": -0.94, "hydrogen_bonds_accepted": 1, "angle_from_the_leaving_atom": 42}, {"atoms": "Si2–F4", "group": "F", "length_ang": 1.646, "bond_order": 0.57, "charge": -0.59, "hydrogen_bonds_accepted": 1, "angle_from_the_leaving_atom": 96}, {"atoms": "Si2–H9", "group": "H", "length_ang": 1.475, "bond_order": 0.89, "charge": -0.19, "angle_from_the_leaving_atom": 151}, {"atoms": "Si2–H10", "group": "H", "length_ang": 1.477, "bond_order": 0.88, "charge": -0.2, "angle_from_the_leaving_atom": 79}], "other_changing_bonds": [{"atoms": "O1–H8", "length_ang": 1.136, "bond_order": 0.49}, {"atoms": "Si3–H8", "length_ang": 1.961, "bond_order": 0.41}, {"atoms": "O5–H14", "length_ang": 1.06, "bond_order": 0.59}, {"atoms": "O7–H14", "length_ang": 1.443, "bond_order": 0.24}]}, {"point": "the products' complex", "molecules": "SiH₃OF + SiH₄ + 3 H₂O", "free_energy_at_25_C_kJ_per_mol": {"ωB97M-V": -105.4, "PBE0-D3(BJ)": -84.1, "r²SCAN-D4": -97.1, "LC-ωPBE-D3(BJ)": -90.6, "CCSD(T)": -102.1, "ωB97M-V in C-PCM": -105.7}, "energy_without_thermal_terms_by_ωB97M-V_kJ_per_mol": -146.6, "centre": "Si2", "centre's_charge": 1.45, "centre's_neighbours": [{"atoms": "Si2–Si3", "group": "SiH₄, which leaves", "length_ang": 4.046, "bond_order": 0, "charge": 0.57}, {"atoms": "Si2–O1", "group": "OH", "length_ang": 1.625, "bond_order": 0.81, "charge": -0.91, "hydrogen_bonds_accepted": 1}, {"atoms": "Si2–F4", "group": "F", "length_ang": 1.629, "bond_order": 0.61, "charge": -0.6, "hydrogen_bonds_accepted": 0}, {"atoms": "Si2–H9", "group": "H", "length_ang": 1.472, "bond_order": 0.89, "charge": -0.19}, {"atoms": "Si2–H10", "group": "H", "length_ang": 1.475, "bond_order": 0.88, "charge": -0.2}], "imaginary_modes_counted_as_real_per_cm": ["20i"]}], "barrier": {"at_25_C_kJ_per_mol": {"ωB97M-V": 82.5, "PBE0-D3(BJ)": 83.7, "r²SCAN-D4": 77.9, "LC-ωPBE-D3(BJ)": 99.1, "CCSD(T)": 94.9, "ωB97M-V in C-PCM": 92.2}, "range_over_the_methods_kJ_per_mol": 21.2, "that_range_as_percent_of_ωB97M-V's_barrier": 26, "by_ωB97M-V_it_runs": "from the separate reactants to saddle 2", "its_parts_by_ωB97M-V_kJ_per_mol": {"energy_in_a_vacuum": 92.9, "the_continuum": -57.8, "zero_point_energy": 2.2, "thermal_enthalpy": 0.3, "minus_T_times_entropy": 44.9}, "the_same_rise_by_the_structures'_B3LYP-D4_kJ_per_mol": 99.1}, "rates": [{"celsius": 25, "barrier_by_ωB97M-V_kJ_per_mol": 82.5, "log10_of_the_rate_per_second_with_1_mol_per_L_of_etchant": {"ωB97M-V": -1.7, "PBE0-D3(BJ)": -1.9, "r²SCAN-D4": -0.8, "LC-ωPBE-D3(BJ)": -4.6, "CCSD(T)": -3.8, "ωB97M-V in C-PCM": -3.4}, "log10_of_the_dilute_rate_constant_from_the_separate_reactants_by_ωB97M-V_L_per_mol_s": -1.7}, {"celsius": 80, "barrier_by_ωB97M-V_kJ_per_mol": 91.6, "log10_of_the_rate_per_second_with_1_mol_per_L_of_etchant": {"ωB97M-V": -0.7, "PBE0-D3(BJ)": -0.9, "r²SCAN-D4": 0.0, "LC-ωPBE-D3(BJ)": -3.2, "CCSD(T)": -2.5, "ωB97M-V in C-PCM": -2.1}}], "another_path": {"mechanism": "associative: the centre takes a new group, and the bond breaks afterwards", "points": ["the reactants' complex", "saddle 1", "intermediate 1", {"point": "saddle 4", "what": "Between the two ends of its descents, Si2–Si3 breaks, H8 moves from O1 to Si3 and H20 moves from O7 to O1.", "unstable_mode_per_cm": "98i", "that_mode_mostly_changes": ["Si3–H8", "Si2–Si3"], "free_energy_at_25_C_kJ_per_mol": {"ωB97M-V": 83.3, "PBE0-D3(BJ)": 86.7, "r²SCAN-D4": 84.3, "LC-ωPBE-D3(BJ)": 102.6, "CCSD(T)": 93.8, "ωB97M-V in C-PCM": 94.2}, "energy_without_thermal_terms_by_ωB97M-V_kJ_per_mol": 35.6, "centre": "Si2", "centre's_charge": 1.39, "centre's_neighbours": [{"atoms": "Si2–Si3", "group": "SiH₃, which leaves", "length_ang": 3.323, "bond_order": 0.18, "charge": -0.25}, {"atoms": "Si2–O1", "group": "OH", "length_ang": 1.669, "bond_order": 0.69, "charge": -0.88, "hydrogen_bonds_accepted": 1, "angle_from_the_leaving_atom": 75}, {"atoms": "Si2–F4", "group": "F", "length_ang": 1.635, "bond_order": 0.59, "charge": -0.6, "hydrogen_bonds_accepted": 0, "angle_from_the_leaving_atom": 172}, {"atoms": "Si2–H9", "group": "H", "length_ang": 1.471, "bond_order": 0.88, "charge": -0.18, "angle_from_the_leaving_atom": 83}, {"atoms": "Si2–H10", "group": "H", "length_ang": 1.472, "bond_order": 0.87, "charge": -0.2, "angle_from_the_leaving_atom": 72}], "other_changing_bonds": [{"atoms": "Si3–H8", "length_ang": 2.505, "bond_order": 0.09}]}, "the products' complex"], "barrier_at_25_C_kJ_per_mol": {"ωB97M-V": 83.3, "PBE0-D3(BJ)": 86.7, "r²SCAN-D4": 84.3, "LC-ωPBE-D3(BJ)": 102.6, "CCSD(T)": 93.8, "ωB97M-V in C-PCM": 94.2}}, "other_minima": [{"point": "intermediate 3", "what": "an adduct", "molecules": "Si₂H₇OF + 3 H₂O", "free_energy_at_25_C_kJ_per_mol": {"ωB97M-V": 5.3, "PBE0-D3(BJ)": 11.6, "r²SCAN-D4": 11.5, "LC-ωPBE-D3(BJ)": 10.4, "CCSD(T)": 9.3, "ωB97M-V in C-PCM": 7.0}, "energy_without_thermal_terms_by_ωB97M-V_kJ_per_mol": -48.4, "centre": "Si2", "centre's_charge": 0.9, "centre's_neighbours": [{"atoms": "Si2–Si3", "group": "SiH₃, which leaves", "length_ang": 2.348, "bond_order": 0.97, "charge": 0.34}, {"atoms": "Si2–O1", "group": "OH₂", "length_ang": 2.262, "bond_order": 0.23, "charge": -0.75, "hydrogen_bonds_accepted": 0, "angle_from_the_leaving_atom": 84}, {"atoms": "Si2–F4", "group": "F", "length_ang": 1.694, "bond_order": 0.5, "charge": -0.65, "hydrogen_bonds_accepted": 0, "angle_from_the_leaving_atom": 100}, {"atoms": "Si2–H9", "group": "H", "length_ang": 1.478, "bond_order": 0.92, "charge": -0.17, "angle_from_the_leaving_atom": 118}, {"atoms": "Si2–H10", "group": "H", "length_ang": 1.478, "bond_order": 0.92, "charge": -0.17, "angle_from_the_leaving_atom": 118}]}], "net_reaction": {"about": "That bond's reaction with the neutral reagent, between separate molecules in the continuum with no explicit water, each at 1 mol/L but for water, which is pure. Against eight measured equilibria, ωB97M-V's net reactions are 28 kJ/mol (109%) too favourable for the four in which HF replaces a borate's OH, and 6 (47%) off on average for the rest. Against the NBS tables (Wagman et al., J. Phys. Chem. Ref. Data 11, Suppl. 2, 1982), ωB97M-V in SMD hydrates a lone HF 14 kJ/mol (43%) too weakly, and a water 4 kJ/mol (16%) too strongly, which by itself makes the side with HF too high.", "smiles": "F + O[SiH2][SiH3] >> O[SiH2]F + [SiH4]", "free_energy_at_25_C_kJ_per_mol": {"ωB97M-V": -153.3, "PBE0-D3(BJ)": -130.8, "r²SCAN-D4": -148.1, "LC-ωPBE-D3(BJ)": -138.0, "CCSD(T)": -148.4, "ωB97M-V in C-PCM": -154.7}, "energy_without_thermal_terms_by_ωB97M-V_kJ_per_mol": -148.9}, "other_saddles_or_held_points": {"about": "These are the structures' own B3LYP-D4 energies, with no thermal terms, above the reactants' complex. None is on the paths above.", "list": [{"between": ["the reactants' complex", "intermediate 3"], "is_a_saddle": true, "energy_kJ_per_mol": 56.2, "changing_bonds_ang": ["O–H 1.57", "Si–F 1.90", "F–H 1.49", "O–H 1.02", "O–H 1.25", "O–H 1.17"]}, {"between": ["intermediate 3", "intermediate 2"], "is_a_saddle": true, "energy_kJ_per_mol": 93.9, "changing_bonds_ang": ["O–H 1.49", "Si–Si 3.09", "O–H 1.04"]}]}, "starts_in_the_search": 8008, "series": ["Si–SiH₃, with H or OH on the centre, in which what changes is the number of OH groups on the centre", "MH₂(OH)–M′H₃, in which what changes is the elements M and M′", "SiH₂(OH) bound to a larger piece of Si or SiGe, in which what changes is the group that leaves", "SiH₂(OH) bound to a substituted Si, in which what changes is the group that leaves", "SiH₂(OH) bound to a dopant, in which what changes is the group that leaves", "SiH₂(OH)–SiH₃ with each etchant"], "structures_ang": {"the separate cluster": ["O 1.200 1.192 0.939", "Si -0.329 0.684 0.506", "Si -0.036 -1.177 -0.893", "H 1.281 1.957 1.530", "H -1.120 0.325 1.715", "H -1.060 1.772 -0.199", "H 0.677 -2.265 -0.173", "H -1.366 -1.682 -1.326", "H 0.752 -0.807 -2.098"], "the reactants' complex": ["O -0.085 -0.278 -1.736", "Si -1.500 -1.050 -1.316", "Si -2.086 -0.613 0.921", "F 0.929 2.187 1.465", "O 1.815 -0.011 1.855", "O 2.263 -1.053 -0.547", "O 0.006 2.301 -1.100", "H -0.030 0.703 -1.544", "H -2.609 -0.632 -2.218", "H -1.249 -2.498 -1.523", "H -2.221 0.851 1.149", "H -1.050 -1.137 1.851", "H -3.384 -1.263 1.248", "H 1.299 1.237 1.638", "H 1.152 -0.562 2.300", "H 1.988 -0.455 0.971", "H 1.432 -0.843 -1.040", "H 2.333 -2.020 -0.563", "H 0.639 2.811 -1.628", "H 0.358 2.324 -0.183"], "saddle 1": ["O -1.380 1.671 -1.284", "Si 0.243 1.585 -0.557", "Si 1.017 -0.349 -1.659", "F 1.918 1.367 0.453", "O -2.395 -0.497 -0.009", "O 1.329 -0.283 2.271", "O -0.740 -1.446 1.788", "H -1.413 1.648 -2.253", "H 0.786 2.883 -1.034", "H -0.365 1.558 0.795", "H 1.178 -1.492 -0.717", "H 2.353 -0.120 -2.281", "H 0.111 -0.818 -2.749", "H -2.116 0.291 -0.549", "H -1.335 -1.040 1.071", "H -2.607 -1.189 -0.655", "H 1.612 0.378 1.551", "H 2.041 -0.942 2.342", "H 0.287 -0.859 1.988", "H -0.526 -2.346 1.489"], "intermediate 1": ["O -0.815 -2.219 0.112", "Si 0.483 -1.380 -0.823", "Si 1.698 -0.616 1.053", "F 1.668 -0.289 -1.809", "O 0.426 2.046 -1.562", "O -1.242 1.984 0.359", "O -2.272 -0.196 0.960", "H -0.516 -2.820 0.810", "H -0.585 -0.616 -1.515", "H 1.028 -2.579 -1.515", "H 1.290 -1.260 2.337", "H 3.162 -0.864 0.896", "H 1.546 0.854 1.253", "H 0.954 1.217 -1.699", "H -0.548 1.964 -0.418", "H 1.076 2.748 -1.402", "H -0.776 2.293 1.156", "H -1.664 1.019 0.580", "H -3.151 -0.268 0.557", "H -1.762 -1.019 0.669"], "saddle 2": ["O -0.540 0.936 -1.165", "Si -1.167 1.675 0.177", "Si -2.294 -1.642 0.226", "F -0.818 3.238 -0.107", "O 2.632 0.192 0.653", "O 0.947 -1.608 1.059", "O 2.146 1.255 -1.570", "H -0.723 -0.031 -1.124", "H -0.466 1.331 1.426", "H -2.635 1.587 0.258", "H -3.313 -1.452 -0.887", "H -3.189 -1.277 1.401", "H -2.380 -3.156 0.343", "H 0.019 -1.462 0.701", "H 1.898 -0.555 0.811", "H 2.464 0.641 -0.284", "H 1.242 -2.445 0.664", "H 2.518 0.875 1.338", "H 2.495 0.740 -2.315", "H 1.163 1.157 -1.605"], "intermediate 2": ["O -1.030 0.017 1.479", "Si 0.051 -0.547 2.553", "Si -0.193 2.564 -0.206", "F 1.246 -1.343 1.757", "O 0.030 -0.438 -2.120", "O 2.128 -1.271 -0.950", "O -1.813 -1.398 -0.711", "H -0.780 0.914 0.963", "H -0.581 -1.559 3.417", "H 0.739 0.532 3.287", "H 0.061 2.162 -1.668", "H -1.065 3.771 -0.504", "H 1.130 3.280 0.011", "H -0.778 -0.841 -1.578", "H -2.705 -1.145 -1.001", "H 0.896 -0.792 -1.671", "H 0.015 0.539 -1.963", "H 1.907 -1.362 -0.003", "H 2.400 -2.158 -1.238", "H -1.659 -0.925 0.146"], "saddle 3": ["O -1.018 0.035 1.444", "Si 0.041 -0.532 2.527", "Si -0.205 2.535 -0.188", "F 1.235 -1.357 1.751", "O 0.033 -0.472 -2.139", "O 2.126 -1.277 -0.939", "O -1.803 -1.377 -0.703", "H -0.741 0.988 0.892", "H -0.586 -1.526 3.418", "H 0.748 0.544 3.252", "H 0.051 2.163 -1.651", "H -1.110 3.725 -0.425", "H 1.104 3.245 0.083", "H -0.780 -0.859 -1.579", "H -2.692 -1.109 -0.987", "H 0.897 -0.815 -1.680", "H 0.020 0.506 -2.010", "H 1.894 -1.365 0.006", "H 2.412 -2.161 -1.219", "H -1.627 -0.890 0.148"], "the products' complex": ["O 1.198 -0.469 0.725", "Si 2.033 0.559 1.666", "Si -1.356 1.958 -0.042", "F 3.521 -0.044 1.944", "O -1.124 -2.012 -1.856", "O -1.078 -2.032 0.906", "O 1.190 -0.574 -1.880", "H 1.263 -0.465 -0.284", "H 1.374 0.635 2.980", "H 2.254 1.863 1.014", "H -0.754 2.022 1.312", "H -2.109 0.690 -0.191", "H -2.282 3.106 -0.216", "H -0.286 2.030 -1.066", "H -1.803 -1.509 1.281", "H 0.331 -1.063 -1.983", "H -1.216 -2.039 -0.871", "H -0.286 -1.451 0.974", "H 1.024 0.309 -2.245", "H -1.895 -1.513 -2.166"], "saddle 4": ["O -0.763 0.858 -1.253", "Si -1.572 1.403 0.101", "Si -2.271 -1.842 -0.068", "F -1.004 2.933 0.190", "O 2.693 2.064 0.687", "O 1.458 -1.895 0.418", "O 1.779 0.269 -0.903", "H -1.111 -0.062 -1.394", "H -3.025 1.538 -0.080", "H -1.145 0.786 1.368", "H -1.154 -2.673 0.580", "H -2.944 -2.996 -0.797", "H -3.181 -1.808 1.153", "H 0.504 -2.120 0.437", "H 3.212 2.743 0.225", "H 2.164 0.985 -0.274", "H 1.891 -2.667 0.018", "H 1.950 2.546 1.087", "H 1.687 -0.614 -0.377", "H 0.835 0.553 -1.118"], "intermediate 3": ["O 0.326 0.313 -1.344", "Si 1.207 2.200 -0.461", "Si 0.642 1.221 1.597", "F 1.891 3.654 0.077", "O -1.100 -2.560 0.541", "O 1.363 -2.091 -0.572", "O -2.272 -0.277 -0.580", "H 0.780 -0.535 -1.101", "H 2.380 1.668 -1.185", "H 0.117 2.770 -1.282", "H 1.362 -0.067 1.782", "H -0.818 0.939 1.662", "H 0.986 2.106 2.744", "H -0.626 0.157 -1.141", "H -1.602 -1.809 0.151", "H -1.555 -3.357 0.231", "H 0.519 -2.354 -0.127", "H 1.994 -1.955 0.151", "H -2.986 -0.364 -1.232", "H -2.608 0.342 0.088"]}, "run_times": ["search by a learned potential (OrbMol-v2) plus a model of solvation, 2 runs (11 to 20 atoms): 238 to 1,432 s each on 16 vCPUs (AMD EPYC).", "convergence of saddles, with the descents to their ends, by B3LYP-D4 in C-PCM water, in PySCF, 6 runs (20 atoms): 339 to 750 s each on 8 vCPUs (AMD EPYC, Intel Xeon).", "relaxation of the lowest candidates by B3LYP-D4 in C-PCM water, in PySCF, 5 runs (20 atoms): 103 to 309 s each on 8 vCPUs (AMD EPYC, Intel Xeon).", "vibrations by B3LYP-D4 in C-PCM water, in PySCF, 9 runs (20 atoms): 211 to 372 s each on 16 vCPUs (AMD EPYC, Intel Xeon).", "search by a learned potential (OrbMol-v2) plus a model of solvation, 4 runs (2 to 9 atoms): 11 to 99 s each on 4 vCPUs (AMD EPYC).", "relaxation of the lowest candidates by B3LYP-D4 in C-PCM water, in PySCF, 5 runs (2 to 11 atoms): 12 to 117 s each on 4 vCPUs (AMD EPYC, Intel Xeon).", "vibrations by B3LYP-D4 in C-PCM water, in PySCF, 5 runs (2 to 11 atoms): 7 to 113 s each on 4 vCPUs (AMD EPYC).", "def2-TZVPD single points in PySCF, in four functionals in SMD water, and in ωB97M-V also in C-PCM and a vacuum, 14 runs (2 to 20 atoms): 11 to 357 s each on 4 vCPUs (AMD EPYC, Intel Xeon)."]}